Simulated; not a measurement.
{"formula": "NiSi2P3", "space_group": "Imm2", "property": "relaxed structure and formation energy", "method": {"name": "r²SCAN", "program": "dft", "known_error": "On compounds other than oxides and halides in our tests, it missed measured formation enthalpies by 0.06 eV per atom and volumes by 1.6% on average. Its competing phases and elements may have used any of our builds. Put on one zero, their energies agreed within 0.13 meV per atom in nine of ten, but about one magnetic run in fifty ended in another state."}, "notes": ["A learned potential took the relaxation's first steps, and DFT finished it. No distortion of lower symmetry was looked for, except any that an order of spins or orbitals brings, so the crystal may be unstable against one.", "The hull is built from a list of measured and predicted phases of these elements, in the same method. Most of those were relaxed by a learned potential and then loosely by DFT, which in a few left the potential's cell as it was.", "In our tests the cohesive energies of 22 transition metals missed by 0.4 eV per atom on average, and a compound carries its elements' errors in proportion.", "The states at the Fermi level are averaged over about 0.1 eV.", "A label such as P1 counts that element's sites, in the structure's order.", "The formation energy is relative to ferromagnetic fcc Ni, diamond Si and black P (measured enthalpies usually start from red P or else from white P, which lies higher).", "Our list of phases has no other structure of this formula, so none was compared."], "structure": {"cell": {"a": 3.511, "b": 11.086, "c": 5.284}, "sites": [["Ni", "2a", 0, 0, 0], ["Si", "4d", 0, 0.3352, 0.0098], ["P", "2b", 0, 0.5, 0.2585], ["P", "4d", 0, 0.162, 0.2408]], "relaxed_in": "r²SCAN", "before_relaxation": {"source": "a calculated one from the Materials Project", "space_group": "Imm2", "cell": {"a": 3.508, "b": 11.071, "c": 5.281}, "sites": [["Ni", "2a", 0, 0, 0], ["Si", "4d", 0, 0.3352, 0.0093], ["P", "2b", 0, 0.5, 0.257], ["P", "4d", 0, 0.1622, 0.2408]]}}, "values": {"formation_energy_eV_per_atom": -0.318, "energy_above_hull_meV_per_atom": 5, "cohesive_energy_eV_per_atom": 4.34, "band_gap_eV": 0.0, "states_at_fermi_level_per_eV_per_atom": 0.2, "unenhanced_sommerfeld_coefficient_mJ_per_K2_per_mol_of_atoms": 0.48, "density_g_per_cm3": 3.35, "volume_Å3_per_atom": 17.14, "magnetic_order": "none", "dimensions_of_bonding": 3, "is_polar": true, "nearest_neighbours_Å": {"Ni–P": 2.17, "Si–P": 2.25}, "neighbours": {"Ni": "4 P (2 at 2.17 and 2 at 2.20 Å) [NiP₄ tetrahedron]", "Si": "4 P (1 at 2.25, 2 at 2.26 and 1 at 2.28 Å) [SiP₄ tetrahedron, angles 102 to 112°]", "P1": "2 Ni at 2.17 Å and 2 Si at 2.25 Å", "P2": "1 Ni at 2.20 Å and 3 Si (2 at 2.26 and 1 at 2.28 Å)"}, "shortest_distances_of_other_pairs_Å": {"Ni–Ni": 3.51, "Si–Si": 3.51, "Ni–Si": 3.62}, "lowest_mixture_of_other_formulas": [{"formula": "NiSi3P4", "space_group": "I-42m", "share_of_atoms": 0.833, "formation_energy_eV_per_atom": -0.297, "structure_is_from": "the Materials Project"}, {"formula": "NiP2", "space_group": "Pnnm", "share_of_atoms": 0.125, "formation_energy_eV_per_atom": -0.436, "structure_is_by_analogy": true}, {"formula": "NiSi", "space_group": "Pnma", "share_of_atoms": 0.042, "formation_energy_eV_per_atom": -0.475, "structure_is_from": "the Materials Project"}], "energy_above_that_mixture_meV_per_atom": 5}, "notes_on_the_results": {"notes": ["Through its 4 P, Ni shares corners with 2 Ni (Ni–P–Ni 108°) and 10 Si. Through its 4 P, Si shares corners with 5 Ni and 7 Si (Si–P–Si 102 to 109°).", "The NiP₂ in the mixture lies 20 meV per atom below a measured form, which is in space group C2/c (COD 1526196).", "The relaxed crystal is itself among the listed phases, one from the Materials Project, and the Materials Project or the COD lists a sample in its space group.", "No lower state came from starting with parallel or opposed spins."]}, "run_times": {"relaxation_and_ground_state": ["r²SCAN single point, 10 runs: from 7 s (6 atoms, 432 k-points, light settings) to 17 s (12 atoms, 160 k-points, spin-polarised, light settings) on 4 vCPUs, summing to 1.7 min.", "r²SCAN single point, 3 runs (12 atoms, spin-polarised, light settings): from 8 s (240 k-points) to 11 s (200 k-points) on 16 vCPUs (AMD EPYC), summing to 28 s.", "r²SCAN relaxation (6 atoms, 432 k-points, 5 steps): 22 s on 4 vCPUs (Intel Xeon).", "r²SCAN relaxation (6 atoms, 960 k-points, 4 steps): 8 s on 16 vCPUs (AMD EPYC).", "r²SCAN single point with band energies (6 atoms, 432 k-points, bands at 408 k-points): 9 s on 16 vCPUs (AMD EPYC).", "Together these used 20 vCPU-minutes."]}}